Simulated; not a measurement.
{"formula": "Ge2W9O27", "space_group": "Cm", "property": "electric field gradients and quadrupole couplings", "method": {"name": "r²SCAN+U (U = 3 eV on W)", "program": "dft", "known_error": "In our tests on 74 crystals, none a known magnet or with a U, 83 quadrupole couplings lay typically 10% from the measured ones, but small ones can be far off, and in four salts with nearly degenerate d orbitals Fe's Mössbauer splittings were mostly 1.6 to 3 times too large."}, "notes": ["The gradients are for atoms at rest. Vzz is the tensor's principal value of largest size. A coupling is the size of eQVzz/h, for the isotope's tabulated quadrupole moment Q (Stone, IAEA, INDC(NDS)-0833, 2021). A site's number counts its element's sites in the structure's order.", "Spin–orbit coupling is left out, which can move the gradients at and beside W. In our tests it moved some heavy elements' by next to nothing, and Bi's in Bi₂Se₃ by over half.", "We haven't compared a gradient at W1, W2, W3, W4, W5 and W6 with measurement, so the known error doesn't cover it.", "The gradients are those of the magnetic state, whose order, uneven filling of the orbitals or slight distortion can give a site a gradient or an asymmetry that the structure's symmetry forbids. Where it makes a site's atoms differ, the largest is given. An NQR line leaves out the hyperfine field of that order, which would split it.", "The remaining notes are on the crystal's structure and ground state.", "The magnetic orders were compared without spin–orbit coupling, which is strong on W, and can change which is lowest.", "r²SCAN+U can choose the wrong magnetic order, or give one to a crystal that really has none.", "A U can give moments to a compound with one d electron that really has none, as it does the metal SrVO₃, and VO₂, whose ions really pair."], "caution": "Some of these results are doubtful; see the notes after them.", "values": {"sites": {"Ge1": {"Vzz_1e21_V_per_m2": 25.1, "asymmetry": 0.99, "isotope": "73Ge", "quadrupole_coupling_size_MHz": 119, "highest_NQR_line_MHz": 18.1}, "Ge2": {"Vzz_1e21_V_per_m2": -24.2, "asymmetry": 1.0, "isotope": "73Ge", "quadrupole_coupling_size_MHz": 115, "highest_NQR_line_MHz": 17.5}, "W1": {"Vzz_1e21_V_per_m2": -11.2, "asymmetry": 0.75}, "W2": {"Vzz_1e21_V_per_m2": -22.5, "asymmetry": 0.81}, "W3": {"Vzz_1e21_V_per_m2": -22.8, "asymmetry": 0.8}, "W4": {"Vzz_1e21_V_per_m2": 21.1, "asymmetry": 0.96}, "W5": {"Vzz_1e21_V_per_m2": 19.7, "asymmetry": 0.93}, "W6": {"Vzz_1e21_V_per_m2": 18.5, "asymmetry": 0.17}, "O1": {"Vzz_1e21_V_per_m2": 2.56, "asymmetry": 0.23, "Vzz_axis": "at 14° to its shortest bond (to W)", "isotope": "17O", "quadrupole_coupling_size_MHz": 1.59, "highest_NQR_line_MHz": 0.471}, "O2": {"Vzz_1e21_V_per_m2": 1.68, "asymmetry": 0.68, "Vzz_axis": "towards a neighbouring W", "isotope": "17O", "quadrupole_coupling_size_MHz": 1.04, "highest_NQR_line_MHz": 0.29}, "O3": {"Vzz_1e21_V_per_m2": 2.06, "asymmetry": 0.29, "Vzz_axis": "along c (towards a neighbouring W)", "isotope": "17O", "quadrupole_coupling_size_MHz": 1.27, "highest_NQR_line_MHz": 0.376}, "O4": {"Vzz_1e21_V_per_m2": 3.07, "asymmetry": 0.85, "Vzz_axis": "along a (towards a neighbouring W)", "isotope": "17O", "quadrupole_coupling_size_MHz": 1.9, "highest_NQR_line_MHz": 0.515}, "O5": {"Vzz_1e21_V_per_m2": 3.29, "asymmetry": 0.84, "Vzz_axis": "along a (towards a neighbouring W)", "isotope": "17O", "quadrupole_coupling_size_MHz": 2.04, "highest_NQR_line_MHz": 0.553}, "O6": {"Vzz_1e21_V_per_m2": 2.89, "asymmetry": 0.02, "Vzz_axis": "at 15° to its shortest bond (to W)", "isotope": "17O", "quadrupole_coupling_size_MHz": 1.79, "highest_NQR_line_MHz": 0.537}, "O7": {"Vzz_1e21_V_per_m2": 3.41, "asymmetry": 0.34, "Vzz_axis": "towards a neighbouring W", "isotope": "17O", "quadrupole_coupling_size_MHz": 2.11, "highest_NQR_line_MHz": 0.62}, "O8": {"Vzz_1e21_V_per_m2": 3.72, "asymmetry": 0.35, "Vzz_axis": "at 14° to its shortest bond (to W)", "isotope": "17O", "quadrupole_coupling_size_MHz": 2.3, "highest_NQR_line_MHz": 0.675}, "O9": {"Vzz_1e21_V_per_m2": -5.23, "asymmetry": 0.58, "Vzz_axis": "at 88° to its shortest bond (to Ge)", "isotope": "17O", "quadrupole_coupling_size_MHz": 3.24, "highest_NQR_line_MHz": 0.918}, "O10": {"Vzz_1e21_V_per_m2": 4.21, "asymmetry": 0.29, "Vzz_axis": "at 17° to its shortest bond (to W)", "isotope": "17O", "quadrupole_coupling_size_MHz": 2.61, "highest_NQR_line_MHz": 0.77}, "O11": {"Vzz_1e21_V_per_m2": 3.93, "asymmetry": 0.2, "Vzz_axis": "at 16° to its shortest bond (to W)", "isotope": "17O", "quadrupole_coupling_size_MHz": 2.43, "highest_NQR_line_MHz": 0.723}, "O12": {"Vzz_1e21_V_per_m2": 3.6, "asymmetry": 0.36, "Vzz_axis": "along c (towards a neighbouring W)", "isotope": "17O", "quadrupole_coupling_size_MHz": 2.23, "highest_NQR_line_MHz": 0.652}, "O13": {"Vzz_1e21_V_per_m2": -4.96, "asymmetry": 0.57, "Vzz_axis": "along c", "isotope": "17O", "quadrupole_coupling_size_MHz": 3.07, "highest_NQR_line_MHz": 0.873}, "O14": {"Vzz_1e21_V_per_m2": 3.77, "asymmetry": 0.34, "Vzz_axis": "at 15° to its shortest bond (to W)", "isotope": "17O", "quadrupole_coupling_size_MHz": 2.33, "highest_NQR_line_MHz": 0.685}, "O15": {"Vzz_1e21_V_per_m2": 3.19, "asymmetry": 0.52, "Vzz_axis": "towards a neighbouring W", "isotope": "17O", "quadrupole_coupling_size_MHz": 1.97, "highest_NQR_line_MHz": 0.565}}}, "structure": {"cell": {"a": 7.523, "b": 12.853, "c": 11.351, "beta": 90}, "sites": [["Ge", "2a", 0, 0, 0], ["Ge", "2a", 0.2133, 0, 0.2858], ["W", "2a", 0.5964, 0, 0.6249], ["W", "2a", 0.6061, 0, 0.9569], ["W", "2a", 0.6165, 0, 0.2925], ["W", "4b", 0.3498, 0.2405, 0.9592], ["W", "4b", 0.3707, 0.2584, 0.2936], ["W", "4b", 0.3815, 0.2609, 0.6267], ["O", "2a", 0.6029, 0, 0.4558], ["O", "2a", 0.606, 0, 0.1257], ["O", "2a", 0.617, 0, 0.7954], ["O", "4b", 0.1105, 0.2203, 0.9606], ["O", "4b", 0.1124, 0.2204, 0.2922], ["O", "4b", 0.1163, 0.2122, 0.6268], ["O", "4b", 0.2899, 0.3946, 0.6228], ["O", "4b", 0.3007, 0.3943, 0.291], ["O", "4b", 0.3262, 0.403, 0.9665], ["O", "4b", 0.3614, 0.256, 0.7947], ["O", "4b", 0.3636, 0.2492, 0.126], ["O", "4b", 0.3665, 0.25, 0.4586], ["O", "4b", 0.3947, 0.0973, 0.2906], ["O", "4b", 0.4199, 0.1054, 0.9574], ["O", "4b", 0.4366, 0.109, 0.6292]], "relaxed_in": "r²SCAN+U (U = 3 eV on W)", "starting_structure": "a calculated one from the Materials Project"}, "ground_state": {"method": "r²SCAN+U", "program": "dft", "energy_above_hull_meV_per_atom": 55, "magnetic_order": "ferrimagnetic", "kind_of_order_is_decided_in_this_method": false}, "notes_on_the_results": {"notes": ["By Löwdin's projections, O10's p orbital along the axis of Vzz holds 1.57 electrons, and the two across it 1.67 each on average; O13's p orbital along the axis of Vzz holds 1.75 electrons, and the two across it 1.63 each on average; O9's p orbital along the axis of Vzz holds 1.75 electrons, and the two across it 1.63 each on average. These counts move charge from anions to cations, so they compare only between sites with like neighbours, and to about 0.03 electron. In our tests an imbalance of under 0.2 electron followed the gradient poorly.", "At Ge1, Ge2, W1, W2, W3, W4, W5 and W6, a coarser mesh of k-points may change the gradient by up to a quarter, or by 0.04 × 10²¹ V/m² where it is small.", "Where the asymmetry is near 1, Vzz's sign and axis say little.", "The remaining notes are on the crystal's structure and ground state.", "The crystal's relaxation began in space group C2/m with 38 atoms in the primitive cell, and didn't keep that symmetry.", "The magnetic order is undecided, since the lowest states are too close to rank with confidence.", "The electrons with a U may settle in several states, and this is the lowest that a search found in this cell.", "The ground state's Fermi level lies about 0.7 eV above a gap of about 0.3 eV, with 2 electrons between them for every 38 atoms.", "The crystal comes out as a metal with its U, which suits insulators: a U favours moments, and an order of charges or orbitals that would open a gap can be missed."]}, "run_times": {"this_property": ["r²SCAN+U single point with electric field gradients, 2 runs (38 atoms, spin-polarised): 3.3 min (108 k-points) and 5.5 min (180 k-points) on 16 vCPUs (AMD EPYC).", "r²SCAN+U single point (38 atoms, 180 k-points, spin-polarised): 6.6 min on 16 vCPUs (AMD EPYC).", "Together these used 4.1 vCPU-hours."]}}